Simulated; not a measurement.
{"formula": "Ni5(Se2O5)2(HSeO3)2Cl4", "space_group": "C2/c", "property": "orbital make-up of the electronic states", "method": {"name": "r²SCAN+U (U = 2.4 eV on Ni), with Löwdin's projections of the states", "program": "our DFT code", "known_error": "In our tests on eleven compounds of Cr to Ni, VASP's U, which acts on other orbitals than our DFT code's, gave the d states 1 to 9 points more of the valence edge, in one made the lowest empty state another band's, and moved the d states' centre up by up to 0.4 eV and the anion's p down by up to 0.6 in the five where those were compared, while another choice of orbitals often changes a share by 10 to 60% of itself."}, "notes": ["Our DFT code projects the states on free atoms' orbitals, made orthogonal by Löwdin's method, and our own script averages over energy, so counts and shares are approximate.", "A shell's centre is the mean energy of the middle 80% of its filled states, over all its element's atoms, and its marks are the means around their 10% and 90% points. Its count includes its share of the bonds, so a formally empty shell has one too.", "Energies are from the valence-band top, and states are counted down to −12 eV. A shell may have gaps between its marks, so its centre is a mean and needn't be a level. Weight in a distant band can pull a mark far out, and the centre too.", "The U lowers the filled states of the shell that it acts on and raises the empty ones, so these figures depend on its size.", "The shares of the highest filled and the lowest empty state are means over any states that are degenerate with them. Those within 0.3 eV can differ, since a flatter band nearby can outweigh that state.", "The rest of the states lies in shells that aren't named, such as most elements' outer s, or in no orbital, as between the atoms. Most metals' empty p shells aren't projected on, so their neighbours' counts and shares take in part of that weight.", "These states are calculated without spin–orbit coupling, which would split Se 4p.", "The remaining notes are on the crystal's structure and ground state.", "In our tests on oxides of divalent Mn or Ni, the gap in r²SCAN with a U was mostly too narrow, by up to 1.8 eV.", "r²SCAN+U can choose the wrong magnetic order, or give one to a crystal that really has none."], "caution": "Some of these results are doubtful; see the notes after them.", "structure": {"cell": {"a": 21.806, "b": 8.428, "c": 12.76, "beta": 118.14}, "sites": [["Ni", "4a", 0, 0, 0], ["Ni", "8f", 0.1638, 0.0774, 0.1899], ["Ni", "8f", 0.2431, 0.2029, 0.8748], ["H", "8f", 0.0281, 0.3459, 0.9448], ["Se", "8f", 0.0979, 0.1958, 0.9023], ["Se", "8f", 0.115, 0.2934, 0.5988], ["Se", "8f", 0.18, 0.4311, 0.2913], ["Cl", "8f", 0.0593, 0.1048, 0.198], ["Cl", "8f", 0.237, 0.0729, 0.4023], ["O", "8f", 0.035, 0.2253, 0.5541], ["O", "8f", 0.0712, 0.3742, 0.9414], ["O", "8f", 0.0986, 0.0678, 0.0061], ["O", "8f", 0.108, 0.4428, 0.6958], ["O", "8f", 0.1646, 0.1626, 0.7062], ["O", "8f", 0.1815, 0.2548, 0.9536], ["O", "8f", 0.1863, 0.3148, 0.1893], ["O", "8f", 0.2464, 0.4402, 0.8315]], "relaxed_in": "r²SCAN+U (U = 2.4 eV on Ni)", "starting_structure": "a calculated one from the Materials Project"}, "values": {"filled_shells": {"Ni 3d": {"electrons_per_atom": 8.2, "centre_eV": -2.78, "lower_mark_eV": -5.1, "upper_mark_eV": -1.0}, "H 1s": {"electrons_per_atom": 0.3, "centre_eV": -7.08, "lower_mark_eV": -10.9, "upper_mark_eV": -4.1}, "Se 4p": {"electrons_per_atom": 2.1, "centre_eV": -5.37, "lower_mark_eV": -7.4, "upper_mark_eV": -1.8}, "Cl 3p": {"electrons_per_atom": 5.6, "centre_eV": -1.53, "lower_mark_eV": -3.6, "upper_mark_eV": -0.4}, "O 2p": {"electrons_per_atom": 4.9, "centre_eV": -3.52, "lower_mark_eV": -7.0, "upper_mark_eV": -1.1}}, "shares_within_0.3_eV_of_the_valence_band_top_percent": {"Cl 3p": 61, "O 2p": 18, "Ni 3d": 15, "Se 4p": 2, "the rest": 3}, "shares_within_0.3_eV_of_the_conduction_band_bottom_percent": {"Ni 3d": 42, "Se 4p": 32, "O 2p": 13, "Cl 3p": 2, "the rest": 10}, "shares_of_the_highest_filled_state_percent": {"Cl 3p": 57, "O 2p": 21, "Ni 3d": 15, "Se 4p": 4, "the rest": 4}, "shares_of_the_lowest_empty_state_percent": {"Se 4p": 37, "Ni 3d": 37, "O 2p": 12, "Cl 3p": 1, "the rest": 13}, "other_spins_edge_below_the_valence_band_top_eV": 0.22, "other_spins_edge_above_the_conduction_band_bottom_eV": 0.12, "top_and_bottom_have_opposite_spins": true}, "ground_state": {"method": "r²SCAN+U", "program": "our DFT code", "energy_above_hull_meV_per_atom": 0, "magnetic_order": "ferrimagnetic", "kind_of_order_is_decided_in_this_method": false}, "notes_on_the_results": {"notes": ["What a shell has below the lowest energy that is counted, as in the 2s bands of N, O and F, is left out, so its count can be short. That limit may run through a band here, so the marks and centres of H 1s may depend on it.", "The remaining notes are on the crystal's structure and ground state.", "The magnetic order is undecided, since the lowest states are too close to rank with confidence.", "The gap depends on the order: in r²SCAN+U and on the same k-points, another state, with opposed spins and no net moment, has a gap that is 0.18 eV wider."]}, "run_times": {"this_property": ["Our DFT code, r²SCAN+U single point with density of states (66 atoms, 48 k-points, 245-point k-mesh for the density of states, spin-polarised): 23 min on 16 vCPUs (Intel Xeon)."]}}